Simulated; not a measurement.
{"formula": "RbSi2O4(OH)", "space_group": "Pna2_1", "property": "band gap", "method": {"name": "HSE06, without phonons or spin–orbit coupling, but for the values that name the coupling", "program": "dft"}, "structure": {"cell": {"a": 12.805, "b": 4.804, "c": 8.29}, "sites": [["Rb", "4a", 0.0365, 0.032, 0], ["H", "4a", 0.0139, 0.5175, 0.2518], ["Si", "4a", 0.1861, 0.5105, 0.6896], ["Si", "4a", 0.1922, 0.5064, 0.3154], ["O", "4a", 0.0773, 0.6371, 0.7413], ["O", "4a", 0.0831, 0.6412, 0.2593], ["O", "4a", 0.1901, 0.4021, 0.502], ["O", "4a", 0.2154, 0.2358, 0.798], ["O", "4a", 0.2174, 0.2333, 0.2062]], "relaxed_in": "r²SCAN", "starting_structure": "a guess, made by putting other elements into another crystal's structure, and relaxing or resizing it with learned potentials"}, "values": {"band_gap_eV": 6.72, "gap_type": "direct", "valence_top_at": "Γ", "conduction_bottom_at": "Γ", "least_direct_gap_eV": 6.72, "band_gap_with_spin_orbit_eV": 6.72}, "ground_state": {"method": "r²SCAN", "program": "dft", "energy_above_hull_meV_per_atom": 0, "band_gap_eV": 5.6, "magnetic_order": "none"}, "notes_on_the_results": {"notes": ["Spin–orbit coupling doesn't change the gap in r²SCAN on this structure, and so is taken not to change HSE06's."], "on_the_method": {"known_error": "In our tests on 19 crystals other than halides to which it gave over 6 eV, HSE06 missed the measured gap, mostly an edge of absorption, by 0.65 eV on average, and was usually too narrow."}}, "run_times": {"this_property": ["HSE06 single point with band energies (36 atoms, 18 k-points, bands at 6 k-points): 40 s on 16 vCPUs (Intel Xeon).", "r²SCAN+SOC single point with band energies (36 atoms, 24 k-points, with a search for the band edges over many further k-points): 3.2 min on 16 vCPUs (Intel Xeon).", "Together these used 62 vCPU-minutes.", "Of these, the runs added for a study of the band edges with spin–orbit coupling (methods run: r²SCAN+SOC) used 51 vCPU-minutes.", "A calculation may also rest on runs that weren't added for it."]}}